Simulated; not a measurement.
{"material": "amorphous SiO₂/largely crystalline HfO₂ with an oxide layer of 75% Nb and 25% La", "family": "dipole layers between amorphous silica and largely crystalline hafnia", "design": {"dopant": "Nb", "codopant": "La", "share": 25}, "added_cations_1e14_per_cm2": {"La": 1.81, "Nb": 5.44}, "method": "Learned potentials made this structure. NEP89 quenched the two films, and PET-MAD relaxed them, and then, with every mass set to 25 u, melted the middle of the stack at 5000 K, held it at 3200 K for 4.5 ps, cooled it to 1400 K in 9 ps and then to 100 K, and relaxed it. r²SCAN at 500 eV (PAW, Γ point, dipole correction) then relaxed it for up to 12 steps, towards 0.12 eV/Å. Atoms tagged 0 stayed where the potentials put them, and those tagged 2 moved as one body. The undoped stacks' and crystalline oxides' values were calculated beforehand in the DFT code, with the same PAW files. A threshold shift is the vacuum step of a blank, which is the same stack with a layer of HfO₂, less this stack's.", "check_against_measurements": "This method missed its check: for six elements, differences between mean shifts were 0.32 V off, where 0.25 was allowed and predicting no change gives 0.44. That supports a large change's direction, and not its size. The other quantities are unchecked. No measured shift was compared for Nb.", "limits": "There is no silicon channel, gate metal or fixed charge, and the layer was put at the interface by hand. The potentials have no explicit long-range electrostatics. PET-MAD's energies favour large dipoles more than r²SCAN's do, so it probably exaggerates differences between layers. The slab's free faces can set its gap. The melt's height is fixed by an assumed volume for each oxide, which the added thickness mostly repeats.", "note": "This is one small glass. Its step scatters from glass to glass by 0.6 to 1.2 V, depending on the layer, so only the mean of many is a prediction. A state's shares are as the DFT code divides it among the atoms, and another division would give other shares.", "zero_of_the_shifts": "The blank only adds HfO₂ to HfO₂, which should shift nothing, yet its vacuum step lies 0.26 ± 0.05 V from that of the stack with no layer, for an unknown cause. So the zero of these shifts is unsure by about that much, and those from the blank were mostly more negative than the measured ones. This layer's mean shift is negative from the blank and positive from the stack with no layer, so the calculation doesn't show which way it moves a threshold.", "threshold_shift_of_all_cells_V": {"mean": -0.256, "standard_error": 0.071, "cells": 127, "mean_from_the_stack_with_no_layer": 0.009}, "r2SCAN": {"vacuum_step_hafnia_less_silica_eV": -2.093, "slab_gap_eV": 3.171, "highest_filled_state_shares": {"O": 0.93, "Si": 0.02, "Hf": 0.01, "Nb": 0.01, "La": 0.03}, "lowest_empty_state_shares": {"O": 0.34, "Si": 0.0, "Hf": 0.05, "Nb": 0.61, "La": 0.0}, "threshold_shift_V": 0.678, "largest_force_left_eV_per_angstrom": 0.114, "dopants": {"La": {"effective_coordination_number": 4.04, "oxygen_bond_angstrom": 2.378, "share_of_its_oxygens_on_Si": 0.33, "share_of_its_oxygens_on_Hf": 0.22}, "Nb": {"effective_coordination_number": 5.33, "oxygen_bond_angstrom": 1.955, "share_of_its_oxygens_on_Si": 0.12, "share_of_its_oxygens_on_Hf": 0.58}}, "Si_O_Si_bridges": 45, "oxygens_on_one_Si": 6, "O_O_bonds": 0}, "structure_from_the_learned_potentials": {"cell_angstrom": [10.5, 10.5, 30.0], "elements": "O O O O O Si Si O Si Si Si O Si Si O O O Si O Si Si O O Si Si Si O O O O O Si O O O O O O O O Si O O O Si O O O O O O O O Si O O O Si Si O Si Si Si O Si O Si O O O O O Hf O O O Hf O Hf O O O O O O O Hf O O O Hf Hf O O O O Hf O O O O O O Hf Hf O Hf O Hf O O Hf O O Hf Hf O O Hf O Hf O Hf O Hf O Hf O O Hf O Hf O O Hf O O O O O O O Hf Hf O Nb O O O O O O O O O Nb Nb La O O O O O O Nb Nb O Nb La O", "tags": "10101100000011110010110100110001001100111010000101011100101101001011011021122222121211221221222121211111111222211122211221121112221212122121121111111111111111111111111111", "positions_angstrom": [[2.703, 6.589, 12.537], [6.463, 9.793, 5.393], [8.492, 6.257, 12.177], [7.145, 3.904, 5.774], [6.717, 2.305, 13.095], [9.386, 0.729, 9.176], [5.062, 9.721, 6.231], [4.737, 3.018, 6.317], [2.286, 0.317, 6.311], [1.471, 7.931, 7.58], [6.609, 5.971, 8.666], [3.157, 4.156, 8.047], [1.505, 6.456, 11.428], [9.438, 4.938, 12.006], [1.182, 8.113, 9.109], [4.292, 3.355, 13.245], [5.326, 6.929, 8.292], [5.747, 4.28, 6.509], [0.754, 7.912, 11.46], [3.699, 2.698, 7.507], [0.836, 9.084, 10.321], [5.396, 3.222, 10.906], [3.79, 0.089, 5.675], [5.744, 3.433, 12.482], [8.681, 3.822, 6.342], [6.807, 9.943, 8.66], [10.003, 9.959, 10.002], [4.354, 9.275, 11.842], [4.597, 8.189, 6.121], [6.177, 4.528, 8.06], [0.676, 4.201, 8.686], [4.141, 2.405, 10.286], [8.748, 3.639, 7.962], [8.982, 10.395, 5.454], [0.503, 5.374, 12.046], [6.726, 5.937, 10.243], [1.889, 9.407, 7.022], [8.011, 6.479, 7.945], [9.881, 2.108, 9.849], [7.753, 0.688, 9.155], [2.164, 4.391, 9.314], [4.516, 2.015, 8.726], [5.633, 9.451, 17.221], [9.978, 0.842, 7.67], [9.97, 1.032, 6.054], [5.452, 10.163, 7.77], [8.366, 7.775, 5.631], [2.727, 3.256, 10.338], [2.732, 6.909, 7.327], [2.096, 10.044, 10.556], [0.962, 0.732, 5.447], [2.242, 10.439, 13.11], [3.916, 1.183, 11.294], [3.129, 10.353, 11.778], [9.45, 2.54, 5.695], [2.49, 1.681, 7.184], [6.275, 7.639, 12.183], [7.912, 9.303, 5.972], [5.963, 9.134, 11.625], [6.365, 9.187, 10.027], [9.066, 6.73, 6.686], [6.915, 6.213, 11.821], [4.341, 6.862, 6.982], [4.889, 5.607, 6.077], [7.267, 0.817, 13.604], [9.337, 5.275, 6.004], [9.747, 3.606, 9.238], [6.131, 0.433, 14.822], [0.046, 7.358, 7.016], [2.183, 5.828, 10.085], [9.17, 4.459, 10.468], [7.828, 9.237, 7.606], [9.592, 9.413, 23.067], [2.513, 6.823, 16.756], [10.492, 9.099, 16.949], [0.204, 0.663, 22.788], [6.923, 7.662, 24.158], [5.772, 2.412, 24.597], [4.332, 2.411, 23.078], [2.964, 9.404, 24.54], [9.335, 9.439, 20.895], [0.52, 5.913, 24.603], [4.815, 5.942, 17.305], [5.772, 5.916, 24.597], [1.538, 2.58, 20.21], [6.796, 2.42, 20.775], [6.924, 4.163, 24.163], [2.962, 5.907, 24.551], [4.028, 9.375, 20.967], [0.205, 4.161, 22.791], [9.589, 2.413, 23.07], [2.645, 7.716, 20.439], [2.927, 0.661, 22.592], [5.452, 4.161, 22.781], [2.963, 2.403, 24.556], [9.593, 4.19, 19.065], [9.59, 5.913, 23.066], [4.021, 2.482, 20.9], [0.52, 2.41, 24.607], [6.544, 0.657, 19.068], [6.81, 9.402, 20.838], [6.392, 7.614, 19.072], [1.668, 4.871, 18.5], [5.391, 9.478, 19.388], [2.661, 4.205, 20.462], [6.892, 5.826, 20.789], [0.006, 9.418, 19.129], [5.454, 7.659, 22.772], [4.335, 5.909, 23.077], [2.93, 7.649, 22.592], [8.211, 2.416, 24.535], [7.859, 7.658, 20.542], [1.158, 7.573, 18.723], [4.064, 5.944, 20.813], [1.672, 7.658, 24.177], [1.67, 4.158, 24.183], [8.18, 4.163, 22.578], [1.443, 5.95, 20.683], [5.493, 5.799, 19.302], [8.18, 0.667, 22.578], [6.921, 0.663, 24.161], [9.361, 5.88, 20.926], [2.604, 0.701, 20.397], [8.211, 9.413, 24.528], [10.479, 2.175, 18.796], [1.257, 0.543, 18.809], [7.972, 0.668, 20.508], [2.927, 4.15, 22.599], [0.521, 9.41, 24.604], [4.337, 9.409, 23.069], [5.296, 2.01, 17.145], [1.672, 0.659, 24.179], [3.292, 9.726, 16.339], [0.208, 7.663, 22.783], [8.013, 4.055, 20.479], [5.772, 9.413, 24.591], [8.212, 5.916, 24.53], [1.504, 9.367, 20.595], [8.182, 7.66, 22.575], [10.004, 6.05, 17.249], [3.296, 5.029, 15.135], [5.45, 0.663, 22.776], [5.391, 2.337, 19.245], [4.269, 8.025, 16.79], [6.284, 4.958, 12.649], [3.123, 4.896, 17.238], [1.317, 2.8, 14.193], [2.81, 3.198, 16.634], [9.268, 7.586, 19.125], [3.865, 7.981, 18.846], [6.593, 4.113, 18.939], [9.227, 0.573, 18.884], [9.328, 2.346, 20.854], [6.83, 10.244, 12.422], [4.034, 4.119, 18.903], [3.043, 3.096, 14.625], [2.568, 6.763, 14.381], [9.938, 3.938, 15.27], [10.472, 2.381, 16.871], [9.192, 3.934, 13.209], [0.826, 5.898, 15.097], [3.486, 1.339, 15.059], [1.387, 8.24, 14.857], [4.042, 0.637, 19.063], [10.449, 5.958, 19.291], [4.893, 0.513, 16.186], [4.177, 7.549, 14.822], [0.653, 7.375, 16.592], [1.088, 0.184, 14.982], [8.759, 0.799, 14.129]]}, "structure_after_r2SCAN": {"cell_angstrom": [10.5, 10.5, 30.0], "elements": "O O O O O Si Si O Si Si Si O Si Si O O O Si O Si Si O O Si Si Si O O O O O Si O O O O O O O O Si O O O Si O O O O O O O O Si O O O Si Si O Si Si Si O Si O Si O O O O O Hf O O O Hf O Hf O O O O O O O Hf O O O Hf Hf O O O O Hf O O O O O O Hf Hf O Hf O Hf O O Hf O O Hf Hf O O Hf O Hf O Hf O Hf O Hf O O Hf O Hf O O Hf O O O O O O O Hf Hf O Nb O O O O O O O O O Nb Nb La O O O O O O Nb Nb O Nb La O", "tags": "10101100000011110010110100110001001100111010000101011100101101001011011021122222121211221221222121211111111222211122211221121112221212122121121111111111111111111111111111", "positions_angstrom": [[2.839, 6.655, 12.473], [6.463, 9.793, 5.393], [8.594, 6.354, 12.128], [7.145, 3.904, 5.774], [6.875, 2.343, 12.943], [9.406, 0.737, 9.181], [5.062, 9.721, 6.231], [4.737, 3.018, 6.317], [2.286, 0.317, 6.311], [1.471, 7.931, 7.58], [6.609, 5.971, 8.666], [3.157, 4.156, 8.047], [1.596, 6.51, 11.414], [9.525, 5.012, 12.025], [1.178, 8.121, 9.107], [4.441, 3.449, 13.185], [5.326, 6.929, 8.292], [5.747, 4.28, 6.509], [0.86, 7.979, 11.477], [3.699, 2.698, 7.507], [0.916, 9.125, 10.306], [5.47, 3.292, 10.83], [3.79, 0.089, 5.675], [5.87, 3.487, 12.392], [8.681, 3.822, 6.342], [6.807, 9.943, 8.66], [10.079, 10.008, 10.032], [4.399, 9.351, 11.926], [4.597, 8.189, 6.121], [6.177, 4.528, 8.06], [0.676, 4.201, 8.686], [4.188, 2.468, 10.268], [8.748, 3.639, 7.962], [8.982, 10.395, 5.454], [0.591, 5.437, 12.042], [6.778, 5.977, 10.234], [1.889, 9.407, 7.022], [8.011, 6.479, 7.945], [9.88, 2.122, 9.853], [7.772, 0.666, 9.181], [2.17, 4.408, 9.309], [4.516, 2.015, 8.726], [6.078, 9.562, 17.139], [9.978, 0.842, 7.67], [9.97, 1.032, 6.054], [5.452, 10.163, 7.77], [8.366, 7.775, 5.631], [2.766, 3.3, 10.354], [2.732, 6.909, 7.327], [2.22, 10.045, 10.483], [0.962, 0.732, 5.447], [2.213, 10.649, 12.995], [4.018, 1.241, 11.276], [3.186, 10.438, 11.74], [9.45, 2.54, 5.695], [2.49, 1.681, 7.184], [6.336, 7.678, 12.182], [7.912, 9.303, 5.972], [5.99, 9.159, 11.613], [6.339, 9.182, 10.014], [9.066, 6.73, 6.686], [7.013, 6.276, 11.792], [4.341, 6.862, 6.982], [4.889, 5.607, 6.077], [7.417, 0.866, 13.442], [9.337, 5.275, 6.004], [9.746, 3.62, 9.245], [6.507, 0.528, 14.796], [0.046, 7.358, 7.016], [2.209, 5.859, 10.053], [9.218, 4.457, 10.518], [7.828, 9.237, 7.606], [9.941, 9.574, 22.974], [2.881, 6.996, 16.631], [10.751, 9.292, 16.869], [0.554, 0.824, 22.694], [7.273, 7.824, 24.065], [6.122, 2.574, 24.504], [4.682, 2.572, 22.984], [3.313, 9.566, 24.446], [9.696, 9.605, 20.811], [0.869, 6.075, 24.51], [5.182, 6.046, 17.185], [6.122, 6.078, 24.504], [1.899, 2.763, 20.118], [7.158, 2.594, 20.68], [7.274, 4.325, 24.07], [3.312, 6.069, 24.458], [4.395, 9.523, 20.865], [0.555, 4.323, 22.697], [9.939, 2.575, 22.977], [3.018, 7.887, 20.336], [3.276, 0.823, 22.499], [5.802, 4.322, 22.688], [3.313, 2.565, 24.463], [9.962, 4.378, 18.982], [9.94, 6.075, 22.973], [4.375, 2.628, 20.808], [0.87, 2.572, 24.514], [6.894, 0.815, 18.995], [7.171, 9.552, 20.744], [6.789, 7.755, 18.971], [2.046, 5.055, 18.385], [5.768, 9.625, 19.286], [3.025, 4.376, 20.366], [7.227, 5.981, 20.71], [0.366, 9.597, 19.048], [5.803, 7.821, 22.679], [4.685, 6.07, 22.984], [3.279, 7.81, 22.498], [8.561, 2.578, 24.442], [8.22, 7.806, 20.45], [1.542, 7.779, 18.613], [4.421, 6.107, 20.739], [2.022, 7.82, 24.083], [2.02, 4.319, 24.09], [8.53, 4.324, 22.485], [1.797, 6.123, 20.577], [5.842, 5.968, 19.218], [8.529, 0.828, 22.485], [7.27, 0.825, 24.067], [9.708, 6.051, 20.838], [2.968, 0.877, 20.291], [8.561, 9.575, 24.435], [10.813, 2.338, 18.732], [1.603, 0.73, 18.733], [8.321, 0.827, 20.417], [3.277, 4.312, 22.506], [0.871, 9.572, 24.511], [4.686, 9.571, 22.976], [5.676, 2.164, 17.08], [2.022, 0.82, 24.085], [3.742, 9.841, 16.367], [0.558, 7.825, 22.689], [8.368, 4.234, 20.38], [6.122, 9.574, 24.497], [8.562, 6.078, 24.437], [1.877, 9.537, 20.499], [8.532, 7.822, 22.482], [10.393, 6.245, 17.182], [3.43, 5.134, 15.06], [5.8, 0.824, 22.682], [5.751, 2.511, 19.152], [4.69, 8.157, 16.688], [6.43, 4.994, 12.606], [3.489, 5.048, 17.114], [1.492, 2.847, 14.264], [3.238, 3.29, 16.608], [9.647, 7.758, 19.051], [4.276, 8.066, 18.759], [6.966, 4.288, 18.836], [9.57, 0.733, 18.799], [9.687, 2.515, 20.752], [6.921, 10.266, 12.341], [4.4, 4.283, 18.833], [3.26, 3.121, 14.61], [2.862, 6.962, 14.309], [10.221, 4.28, 15.338], [10.664, 2.574, 16.814], [9.306, 4.101, 13.314], [1.062, 6.202, 14.995], [3.905, 1.434, 14.958], [1.746, 8.485, 14.803], [4.398, 0.78, 18.953], [10.817, 6.143, 19.192], [5.242, 0.641, 16.158], [4.522, 7.652, 14.716], [1.024, 7.622, 16.506], [0.698, 0.39, 14.591], [8.979, 0.77, 13.824]]}, "run_times": ["melt and quench of 2 cells with the learned potential PET-MAD, 64 runs (170 atoms): 2,543 to 5,488 s each on 4 vCPUs (AMD EPYC, Intel Xeon).", "r²SCAN relaxation, 128 runs (170 atoms): 110 to 845 s each on 16 vCPUs (AMD EPYC, Intel Xeon).", "HSE06 single point, 4 runs (170 atoms): 463 to 545 s each on 16 vCPUs (AMD EPYC)."]}